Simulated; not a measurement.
{"film": "amorphous In–Zn oxide (In:Zn = 1:2)", "defect": "an oxygen vacancy", "method": "Plane-wave PAW DFT in VASP 6.6.1, with the potentials In_d, Ga_d_GW, Zn, O and H, at 450 eV, in a periodic amorphous cell of about 72 metal atoms, made self-consistent at the one k-point (¼, ¼, ¼). Each run begins with a rough one in PBEsol, which in a charged cell gives a BRMIX warning, as it starts from neutral atoms. Every run is a single point at a structure that r²SCAN relaxed in our DFT code, in a cell that a learned potential had quenched. A defect's structure is a minimum from a search about one site. It needn't be the lowest there, nor its charge the stable one. The cell has one defect for about 100 O, and a uniform background cancels any charge. Its O are matched to the perfect film's by the least movement, which also names any vacant site, and a distance from the defect is from the nearest of that site and its H. r²SCAN and LAK are meta-GGAs, and HSE06 is a screened hybrid. A hyperfine coupling, as ESR or ENDOR sees it, is between the cell's one unpaired electron and a nucleus, with the atoms at rest, scalar relativity and no spin–orbit coupling. It has an isotropic (Fermi contact) part and a dipolar one, and its principal values include both. The core's polarisation is included for O, and left out for the metals. The nuclear g-factors are 5.586 for ¹H, −0.758 for ¹⁷O, 1.231 for ¹¹⁵In, 1.344 for ⁶⁹Ga and 0.350 for ⁶⁷Zn, from PySCF's table. An atom's spin is that within its own sphere, so the atoms' spins add up to less than one, and H's small sphere holds only about 37% of a neutral H atom's. The spread is the share of the atoms over which the spin lies, by the participation ratio of their spins' sizes. The pattern's standard deviation is that in field of all the ESR lines together, resolved splittings included, from the couplings of all the cell's In, Ga and H, taken as those isotopes, over all directions, at a g of 2 and in a much greater field. It isn't one line's width, and where one nucleus gives most of it, ESR may see separate lines. In, Ga and Zn count as bonded to O within 2.65, 2.35 and 2.5 Å, and to H within 2.45, 2.2 and 2.25, and H to O within 1.3. Sites with no such form, which can be most of them, give no value. Two sites that lead to one form count once, and a quantity is over those that have it in all its methods.", "film's_making": "The film is modelled by 7 cubic, periodic and stoichiometric cells of 156 atoms, with no surface and no hydrogen of their own. A learned potential cooled each from a melt, at 10 K/ps from 1,900 to 700 K, at no pressure. 1 more of this film's cells was dropped for beginning to crystallise. r²SCAN relaxed the cells to zero pressure, though a cube keeps a shear stress of about 1 GPa, and aged them: it put a vacancy (neutral, and +2) or a proton at each O, or a hydride beside each metal atom, relaxed, undid that and relaxed again, and kept any form that was over 0.04 eV lower with no O–O or metal–metal bond. A wider search can still find lower ones. A sputtered or ALD film isn't made so, and its structure may differ.", "known_errors": "Such a form is almost never the stable one, and many sites have none. Of about 2,100, 99% lay over the mean of the two neighbouring charges in HSE06, and a neutral H atom by 1.7 to 3.2 eV. In eight small radicals in r²SCAN, each element's largest principal values were on average within 3% of those of PySCF with all electrons. In another, whose spin lies in a p orbital of O, r²SCAN's isotropic part there was 50% too large, and HSE06's 4%. At a Zn with spin in its d shell, the core's term that is left out can exceed the isotropic coupling. In six defects' cells in r²SCAN, four k-points moved the largest isotropic coupling by at most 3%, though in three the gap closed, so a larger cell, which wasn't tried, might not hold the electron so. LAK's and HSE06's values are at r²SCAN's structure, and would differ at their own. No second code has repeated a film.", "lab_check": "Against the largest principal values at ten nuclei, of interstitial Zn in ZnSe, H in CaF₂, muonium in MgO and the radicals ZnH, GaO and InO, HSE06's median miss was 5%, with eight within 30%, which passes our bars of 15% and three quarters. r²SCAN's was 5%, and LAK's 6%. But the only Ga and In among them, in GaO and InO, were 46 and 68% too small in HSE06, 30 and 44% in r²SCAN, and 10 and 12% in LAK. We found no measured coupling of a vacancy, or in a film.", "summary_of": "Hyperfine couplings", "density_g/cm³": 6.17, "cells": 7, "the standard deviation of the whole ESR pattern at charge +1, in mT": {"values": 17, "how_many_of_those_are_of_a_form_that": {"is shallow in r²SCAN, and may ionise in a larger cell": 12, "lies over another that a wider search found at its site": 3, "relaxes to another structure in HSE06": 1}, "mean": {"r²SCAN": 180.8, "LAK": 182.1, "HSE06": 201.6}, "standard_deviation": {"r²SCAN": 98.3, "LAK": 104.1, "HSE06": 109.2}, "least": {"r²SCAN": 16.0, "LAK": 12.3, "HSE06": 14.1}, "most": {"r²SCAN": 367.7, "LAK": 377.9, "HSE06": 406.4}}, "¹¹⁵In's isotropic coupling at the metal with the most spin at charge +1, in MHz": {"values": 12, "how_many_of_those_are_of_a_form_that": {"is shallow in r²SCAN, and may ionise in a larger cell": 9, "lies over another that a wider search found at its site": 2, "relaxes to another structure in HSE06": 1}, "mean": {"r²SCAN": 2179, "LAK": 2232, "HSE06": 2438}, "standard_deviation": {"r²SCAN": 638, "LAK": 666, "HSE06": 687}, "least": {"r²SCAN": 1160, "LAK": 1192, "HSE06": 1320}, "most": {"r²SCAN": 3582, "LAK": 3681, "HSE06": 3959}}, "⁶⁷Zn's isotropic coupling at the metal with the most spin at charge +1, in MHz": {"values": 5, "how_many_of_those_are_of_a_form_that": {"is shallow in r²SCAN, and may ionise in a larger cell": 3, "lies over another that a wider search found at its site": 1}, "mean": {"r²SCAN": 173, "LAK": 174, "HSE06": 184}, "standard_deviation": {"r²SCAN": 76, "LAK": 78, "HSE06": 80}, "least": {"r²SCAN": 102, "LAK": 97, "HSE06": 113}, "most": {"r²SCAN": 285, "LAK": 287, "HSE06": 310}}}